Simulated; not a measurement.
{"material": "amorphous SiO₂/largely crystalline HfO₂ with an oxide layer of Sm, at 10.9×10¹⁴ cations/cm²", "family": "thinner and thicker dipole layers between amorphous silica and largely crystalline hafnia", "design": {"dopant": "Sm", "codopant": null, "share": 50, "cations": 12}, "added_cations_1e14_per_cm2": {"Sm": 10.88}, "method": "Learned potentials made this structure. NEP89 quenched the two films, and PET-MAD relaxed them, and then, with every mass set to 25 u, melted the middle of the stack at 5000 K, held it at 3200 K for 4.5 ps, cooled it to 1400 K in 9 ps and then to 100 K, and relaxed it. r²SCAN in our DFT code at 500 eV (PAW, Γ point, dipole correction) then relaxed it for up to 12 steps, towards 0.12 eV/Å. Atoms tagged 0 stayed where the potentials put them, and those tagged 2 moved as one body. The undoped stacks' and crystalline oxides' values were calculated beforehand in our DFT code, with the same PAW files. A threshold shift is the vacuum step of a blank, which is the same stack with a layer of HfO₂, less this stack's. The learned potential is poor for open 4f shells, so it melted Y in place of Sm, and only the DFT relaxation tells the two apart. There Sm is trivalent, with its 4f electrons held in the core, so their levels are left out of the gap. The blank's layer has as many cations as this one. What HSE06 adds to the blank is taken from a blank with eight. No cell was tested for whether bonds still join the silica to the hafnia.", "check_against_measurements": "At this dose the method failed its check. With La, Al and Y, mean shifts from the blank were 0.37 V off, where predicting no shift gives 0.29, though the three came out in the measured order. From the stack with no layer, which wasn't the check's zero, they were 0.20 V off. The measured values were interpolated or scaled from other doses, and the other elements and quantities are unchecked at this one. No measured shift was compared for Sm.", "limits": "There is no silicon channel, gate metal or fixed charge, and the layer was put at the interface by hand. The potentials have no explicit long-range electrostatics. PET-MAD's energies favour large dipoles more than r²SCAN's do, so it probably exaggerates differences between layers. The slab's free faces can set its gap. The melt's height is fixed by an assumed volume for each oxide, which the added thickness mostly repeats.", "note": "This is one small glass. Its step scatters from glass to glass by 0.6 to 1.2 V, depending on the layer, so only the mean of many is a prediction. A state's shares are as our DFT code divides it among the atoms, and another division would give other shares.", "caution": "Some of these results are doubtful; see the notes after them.", "zero_of_the_shifts": "The blank only adds HfO₂ to HfO₂, which should shift nothing, yet its vacuum step lies 0.41 ± 0.05 V from that of the stack with no layer, for an unknown cause. So the zero of these shifts is unsure by about that much, and those from the blank were mostly more negative than the measured ones.", "threshold_shift_of_all_cells_V": {"mean": -0.687, "standard_error": 0.083, "cells": 125, "mean_from_the_stack_with_no_layer": -0.275}, "r2SCAN": {"vacuum_step_hafnia_less_silica_eV": -1.063, "slab_gap_eV": 4.217, "highest_filled_state_shares": {"O": 0.93, "Si": 0.0, "Hf": 0.02, "Sm": 0.05}, "lowest_empty_state_shares": {"O": 0.59, "Si": 0.02, "Hf": 0.06, "Sm": 0.33}, "threshold_shift_V": -0.173, "largest_force_left_eV_per_angstrom": 0.082, "dopants": {"Sm": {"effective_coordination_number": 5.2, "oxygen_bond_angstrom": 2.322, "share_of_its_oxygens_on_Si": 0.33, "share_of_its_oxygens_on_Hf": 0.58}}, "Si_O_Si_bridges": 43, "oxygens_on_one_Si": 10, "O_O_bonds": 0}, "structure_from_the_learned_potentials": {"cell_angstrom": [10.5, 10.5, 31.0], "elements": "O Si O O Si Si O O O O O Si O Si O Si O O Si O O O O Si Si O Si O Si O Si O O O Si Si O O Si O O O Si O Si O Si Si Si O O O Si Si O O O Si O O O O O O O Si O O O O O O O O O Hf Hf O O O O O O O O Hf O O O O O O O Hf O O O O O O Hf Hf O O O O Hf O Hf Hf O O O Hf Hf O O O O Hf O O O Hf O Hf O O O Hf Hf Hf O Hf O Hf O Hf Hf Hf Hf O O Hf Sm O O Sm O O O O Sm Sm O Sm O Sm O O O Sm Sm Sm Sm O O O O O Sm O O Sm", "tags": "100000110010011000101101101111001010101110010001001100001110001000001010212211122222122112221212211112211111122111121221112122222222221111221111111111111111111111111111111111", "positions_angstrom": [[8.195, 9.509, 9.736], [5.124, 1.172, 6.323], [5.323, 3.706, 8.66], [8.865, 1.651, 6.025], [7.66, 2.62, 6.544], [10.136, 1.412, 6.996], [7.875, 1.305, 12.608], [3.797, 0.515, 10.443], [8.237, 4.099, 6.292], [4.528, 6.225, 8.666], [1.52, 5.422, 11.658], [8.641, 9.618, 8.152], [7.549, 8.554, 5.301], [1.65, 9.434, 12.085], [0.755, 10.499, 12.848], [0.167, 6.698, 8.687], [8.772, 8.165, 7.45], [3.753, 8.69, 9.128], [2.897, 10.02, 9.521], [9.89, 0.076, 7.874], [9.685, 4.359, 10.27], [4.748, 1.153, 12.898], [0.75, 8.021, 7.89], [0.425, 6.612, 11.602], [0.656, 7.404, 15.651], [2.434, 0.303, 8.186], [7.058, 8.839, 10.778], [7.847, 8.241, 12.04], [2.25, 3.974, 11.169], [3.338, 4.362, 10.055], [5.025, 7.752, 8.711], [9.002, 6.321, 5.482], [6.402, 1.964, 10.418], [10.246, 2.674, 8.024], [7.815, 2.12, 11.249], [6.013, 2.256, 8.857], [0.92, 7.907, 12.447], [3.163, 4.462, 7.263], [10.257, 2.934, 9.672], [3.004, 3.557, 12.529], [5.861, 9.765, 11.408], [3.552, 1.296, 5.942], [1.809, 5.321, 6.961], [3.268, 9.447, 12.438], [9.44, 5.14, 6.51], [1.423, 5.681, 8.514], [2.34, 0.419, 6.576], [9.255, 4.364, 11.87], [8.935, 7.883, 5.842], [7.305, 10.165, 7.428], [1.624, 9.565, 10.442], [7.696, 3.753, 11.799], [4.047, 4.688, 8.655], [1.264, 8.144, 6.341], [5.156, 1.198, 7.96], [0.493, 4.634, 6.24], [6.224, 7.81, 9.802], [4.461, 10.474, 11.86], [9.181, 1.897, 10.375], [9.471, 5.82, 7.988], [0.996, 1.225, 6.171], [10.416, 8.448, 5.438], [9.533, 5.958, 12.288], [2.024, 6.709, 6.095], [6.22, 2.295, 5.832], [6.49, 9.203, 6.38], [7.465, 2.416, 8.148], [5.609, 8.139, 7.235], [10.415, 7.138, 10.184], [2.268, 9.375, 6.054], [1.238, 2.921, 10.38], [5.518, 10.246, 5.645], [4.414, 5.042, 25.649], [0.274, 4.923, 22.067], [6.899, 10.291, 23.882], [8.374, 3.292, 25.268], [9.554, 6.803, 21.596], [3.064, 8.494, 21.959], [2.284, 4.862, 18.505], [1.649, 3.288, 23.883], [4.416, 8.54, 25.646], [6.896, 3.292, 23.886], [9.621, 3.3, 23.681], [4.417, 1.541, 25.646], [8.43, 5.161, 21.164], [5.784, 5.042, 24.176], [4.374, 10.293, 23.689], [5.264, 1.584, 21.866], [2.503, 2.914, 20.777], [1.649, 6.788, 23.885], [1.974, 1.536, 25.696], [9.669, 1.543, 25.635], [5.099, 3.502, 19.789], [0.535, 5.039, 24.168], [2.615, 1.782, 18.227], [7.228, 8.542, 25.697], [1.974, 5.036, 25.698], [0.193, 1.47, 21.8], [7.928, 10.415, 19.638], [5.386, 10.225, 19.981], [1.214, 1.438, 19.893], [0.538, 8.537, 24.166], [4.37, 6.794, 23.69], [3.094, 5.24, 21.638], [8.121, 1.482, 21.672], [0.076, 1.115, 18.202], [6.669, 1.481, 20.027], [2.743, 0.046, 20.426], [6.722, 8.649, 19.165], [0.539, 1.538, 24.165], [7.229, 1.54, 25.696], [0.526, 6.766, 20.178], [8.344, 8.342, 21.183], [9.215, 10.197, 21.454], [4.216, 3.488, 21.594], [1.974, 8.539, 25.696], [8.338, 8.058, 18.109], [6.898, 6.791, 23.886], [1.651, 10.289, 23.88], [1.553, 4.856, 20.391], [5.591, 5.07, 21.986], [5.569, 8.581, 22.097], [9.667, 5.044, 25.642], [9.305, 3.215, 21.39], [9.669, 8.54, 25.637], [8.375, 6.79, 25.27], [4.369, 3.297, 23.691], [9.622, 6.792, 23.681], [7.227, 5.041, 25.699], [3.12, 3.287, 25.275], [8.375, 10.29, 25.266], [5.786, 1.541, 24.175], [9.625, 10.292, 23.681], [3.121, 10.287, 25.272], [0.299, 8.539, 22.094], [5.955, 5.332, 15.631], [3.192, 7.166, 19.863], [4.439, 6.882, 21.496], [3.121, 6.787, 25.275], [5.787, 8.542, 24.174], [4.305, 10.128, 21.684], [6.951, 4.949, 17.488], [0.178, 3.333, 19.897], [1.716, 8.529, 20.467], [3.839, 3.518, 17.758], [9.497, 4.15, 17.261], [5.935, 6.985, 20.003], [8.808, 7.608, 13.817], [6.0, 1.663, 18.056], [10.251, 6.234, 14.96], [7.455, 6.607, 15.2], [9.48, 1.858, 15.683], [2.626, 5.016, 14.357], [9.827, 1.434, 13.606], [10.263, 8.764, 15.368], [2.882, 6.941, 17.695], [7.924, 3.034, 19.662], [7.765, 2.792, 16.997], [2.41, 3.548, 15.844], [2.222, 7.098, 15.376], [2.057, 9.056, 18.329], [10.219, 9.448, 17.867], [0.6, 2.813, 16.931], [3.911, 10.401, 18.344], [5.395, 3.102, 13.163], [10.114, 3.432, 12.831], [4.764, 5.079, 13.993], [0.162, 9.939, 20.036], [4.321, 5.527, 16.74], [5.234, 8.741, 17.836], [8.903, 6.155, 16.962], [0.477, 7.207, 17.28], [6.431, 3.411, 15.223], [6.745, 4.961, 19.793]]}, "structure_after_r2SCAN": {"cell_angstrom": [10.5, 10.5, 31.0], "elements": "O Si O O Si Si O O O O O Si O Si O Si O O Si O O O O Si Si O Si O Si O Si O O O Si Si O O Si O O O Si O Si O Si Si Si O O O Si Si O O O Si O O O O O O O Si O O O O O O O O O Hf Hf O O O O O O O O Hf O O O O O O O Hf O O O O O O Hf Hf O O O O Hf O Hf Hf O O O Hf Hf O O O O Hf O O O Hf O Hf O O O Hf Hf Hf O Hf O Hf O Hf Hf Hf Hf O O Hf Sm O O Sm O O O O Sm Sm O Sm O Sm O O O Sm Sm Sm Sm O O O O O Sm O O Sm", "tags": "100000110010011000101101101111001010101110010001001100001110001000001010212211122222122112221212211112211111122111121221112122222222221111221111111111111111111111111111111111", "positions_angstrom": [[8.2, 9.534, 9.725], [5.124, 1.172, 6.323], [5.323, 3.706, 8.66], [8.865, 1.651, 6.025], [7.66, 2.62, 6.544], [10.136, 1.412, 6.996], [7.754, 1.257, 12.543], [3.727, 0.455, 10.506], [8.237, 4.099, 6.292], [4.528, 6.225, 8.666], [1.503, 5.256, 11.623], [8.641, 9.618, 8.152], [7.549, 8.554, 5.301], [1.68, 9.219, 12.03], [0.848, 10.282, 12.85], [0.167, 6.698, 8.687], [8.772, 8.165, 7.45], [3.753, 8.69, 9.128], [2.862, 9.99, 9.52], [9.89, 0.076, 7.874], [9.72, 4.281, 10.23], [4.634, 0.827, 13.032], [0.75, 8.021, 7.89], [0.434, 6.462, 11.573], [0.669, 7.228, 15.557], [2.434, 0.303, 8.186], [7.061, 8.819, 10.719], [7.854, 8.215, 11.953], [2.255, 3.832, 11.12], [3.306, 4.312, 10.012], [5.025, 7.752, 8.711], [9.002, 6.321, 5.482], [6.364, 1.929, 10.41], [10.246, 2.674, 8.024], [7.812, 2.067, 11.186], [6.013, 2.256, 8.857], [0.968, 7.728, 12.416], [3.163, 4.462, 7.263], [10.27, 2.857, 9.658], [3.024, 3.35, 12.428], [5.847, 9.722, 11.321], [3.552, 1.296, 5.942], [1.809, 5.321, 6.961], [3.299, 9.138, 12.321], [9.44, 5.14, 6.51], [1.423, 5.681, 8.514], [2.34, 0.419, 6.576], [9.259, 4.273, 11.818], [8.935, 7.883, 5.842], [7.305, 10.165, 7.428], [1.59, 9.461, 10.399], [7.71, 3.69, 11.692], [4.047, 4.688, 8.655], [1.264, 8.144, 6.341], [5.156, 1.198, 7.96], [0.493, 4.634, 6.24], [6.258, 7.779, 9.75], [4.418, 10.282, 11.862], [9.186, 1.81, 10.345], [9.471, 5.82, 7.988], [0.996, 1.225, 6.171], [10.416, 8.448, 5.438], [9.518, 5.853, 12.225], [2.024, 6.709, 6.095], [6.22, 2.295, 5.832], [6.49, 9.203, 6.38], [7.465, 2.416, 8.148], [5.609, 8.139, 7.235], [10.412, 7.075, 10.192], [2.268, 9.375, 6.054], [1.248, 2.777, 10.338], [5.518, 10.246, 5.645], [4.24, 4.765, 25.497], [0.159, 4.673, 21.907], [6.724, 10.014, 23.73], [8.199, 3.015, 25.117], [9.43, 6.516, 21.447], [2.897, 8.248, 21.822], [2.341, 4.592, 18.357], [1.475, 3.011, 23.731], [4.242, 8.263, 25.494], [6.722, 3.016, 23.734], [9.447, 3.023, 23.529], [4.243, 1.264, 25.494], [8.314, 4.858, 21.056], [5.61, 4.765, 24.024], [4.2, 10.016, 23.537], [5.128, 1.285, 21.768], [2.37, 2.646, 20.659], [1.475, 6.511, 23.733], [1.8, 1.259, 25.544], [9.494, 1.267, 25.483], [5.072, 3.071, 19.744], [0.361, 4.762, 24.016], [2.476, 1.598, 18.094], [7.054, 8.266, 25.545], [1.799, 4.759, 25.546], [0.038, 1.231, 21.661], [7.798, 10.159, 19.491], [5.278, 9.953, 19.848], [1.106, 1.199, 19.782], [0.364, 8.26, 24.014], [4.196, 6.517, 23.539], [2.955, 4.951, 21.498], [7.961, 1.218, 21.537], [-0.066, 0.93, 18.126], [6.503, 1.24, 19.946], [2.618, -0.193, 20.293], [6.598, 8.37, 19.113], [0.365, 1.261, 24.013], [7.055, 1.264, 25.544], [0.351, 6.497, 19.997], [8.18, 8.043, 20.972], [9.051, 9.923, 21.295], [4.064, 3.202, 21.478], [1.8, 8.263, 25.545], [8.161, 7.793, 18.012], [6.724, 6.514, 23.735], [1.477, 10.012, 23.728], [1.462, 4.635, 20.186], [5.425, 4.799, 21.849], [5.415, 8.309, 21.946], [9.493, 4.767, 25.49], [9.211, 2.942, 21.235], [9.495, 8.263, 25.485], [8.2, 6.513, 25.118], [4.195, 3.02, 23.539], [9.447, 6.516, 23.529], [7.053, 4.764, 25.547], [2.945, 3.01, 25.123], [8.201, 10.013, 25.115], [5.612, 1.264, 24.023], [9.45, 10.015, 23.529], [2.947, 10.011, 25.12], [0.121, 8.256, 21.936], [5.974, 5.05, 15.411], [2.978, 6.867, 19.785], [4.257, 6.61, 21.377], [2.947, 6.51, 25.123], [5.613, 8.265, 24.022], [4.159, 9.854, 21.54], [6.763, 4.619, 17.331], [0.086, 3.118, 19.74], [1.56, 8.284, 20.321], [3.941, 3.202, 17.49], [9.405, 3.872, 17.159], [5.717, 6.721, 19.881], [8.786, 7.512, 13.764], [5.755, 1.349, 17.906], [10.307, 6.05, 14.831], [7.447, 6.362, 15.077], [9.457, 1.504, 15.602], [2.75, 4.907, 14.282], [9.828, 1.233, 13.493], [10.244, 8.584, 15.308], [3.01, 6.796, 17.542], [7.839, 2.695, 19.48], [7.719, 2.414, 16.923], [2.486, 3.216, 15.625], [2.236, 7.061, 15.247], [1.919, 8.858, 18.226], [10.064, 9.264, 17.704], [0.639, 2.602, 16.821], [3.833, 10.208, 18.125], [5.438, 2.818, 12.974], [10.084, 3.328, 12.786], [4.914, 4.909, 13.71], [0.031, 9.717, 19.935], [4.214, 5.272, 16.3], [5.061, 8.333, 17.748], [8.887, 5.917, 16.857], [0.473, 6.96, 17.161], [6.37, 3.106, 15.086], [6.62, 4.691, 19.664]]}, "notes_on_the_results": {"known_limit": "Where our DFT code holds a lanthanide's 4f shell in the core, it uses pslibrary's PAW files with an added f projector. That projector was set by agreement with VASP, so a repeat in VASP isn't wholly independent. "}, "run_times": ["melt and quench of 2 cells with the learned potential PET-MAD, 64 runs (174 atoms): 2,109 to 6,602 s each on 4 vCPUs (AMD EPYC, Intel Xeon).", "r²SCAN relaxation in our DFT code, 126 runs (174 atoms): 210 to 1,578 s each on 16 vCPUs (AMD EPYC, Intel Xeon).", "HSE06 single point in our DFT code, 4 runs (174 atoms): 785 to 1,140 s each on 16 vCPUs (AMD EPYC, Intel Xeon)."]}